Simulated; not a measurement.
{"material": "amorphous Hf₀.₆Y₀.₄O₁.₈ on Si", "family": "amorphous insulators on silicon, germanium and other cubic channels", "design": {"channel": "Si", "host": "Hf", "guest": "Y", "share": 0.4, "nitrogen": 0}, "what": "one periodic stack of amorphous Hf₀.₆Y₀.₄O₁.₈ and Si(001), with two interfaces", "formula": "Hf24Y16O88Si88", "method": "A stack is periodic, with two abrupt interfaces on Si(001), and has no native oxide, interlayer, hydrogen or fixed charge. The insulator has just enough extra anions to take the electrons of the faces' cut bonds. The insulator was melted and quenched between the faces by the learned potential PET-MAD, with every mass set to 25 u, under restraints that keep the channel whole, its back bonds free of anions, the anions apart and the film unpolarised. Then r²SCAN relaxed it for up to about eight steps at one k-point, with the channel's inner planes held, and lined up the two sides by the potentials at their atoms. The insulator's edges are medians over 6 cells of the glass alone, which PET-MAD quenched and r²SCAN relaxed. They are from PBE0 with 1/ε∞ of exact exchange, in one snapshot of PET-MAD's zero-point and 300 K vibrations. The channel's edges are HSE06's at r²SCAN's lattice, with the valence edge raised as spin–orbit coupling raises r²SCAN's. The code is our DFT code, but for the channel's lattice and spin–orbit shift and the glass's ε∞, which are VASP's.", "check_against_measurements": {"summary": "This method failed its check, against internal photoemission from one group on 12 channels and photoemission from seven groups on silicon. Between channels, a change in the insulator's conduction edge over the channel's valence edge was 0.68 eV off (root mean square), where 0.5 was allowed and predicting no change gives 0.70. A change of insulator was 0.69 eV off for electrons, against 0.64, and 0.87 for holes, against 0.92. Without silica, both were about twice as far off as predicting no change. Against internal photoemission, the conduction edges of insulators other than silica lay 0.5 eV too low on silicon, on average, and 0.5 eV too high on germanium. Barriers for holes were 0.7 eV too high on average, and Al₂O₃'s and HfO₂'s on silicon 0.9 to 2.3 eV too high. Nine of the alloy channels weren't compared, SiGe among them. The channel's gap, which the barrier for electrons subtracts, is unchecked, as are the density, the permittivity and the bonds.", "properties": {}}, "caveats": ["The potential feels no long-range field, and it sets where the ions near the interface end up, and so the interface's dipole. Melting eight pairs again in r²SCAN moved their mean barriers by up to 0.7 eV, and the standard errors leave that out.", "A stack has a gap if r²SCAN gives it over 0.3 eV at its one k-point. The others are averaged in, and the mean is unsound if they are the majority.", "By our own rule, a cell is partly crystallised if its cations' strongest Bragg peak is over half a perfect crystal's. Glassy ones have 0.15 to 0.4 of it, and some lie between.", "The hybrid's gaps of these glasses can miss those of real films by about 2 eV either way. Silica's is 9.9 eV against a measured 8.9 (Afanas'ev and Stesmans, 2000)."], "against_photoemission": "This very pair wasn't compared. In the check's HfO₂ on Si, the insulator's conduction edge over the channel's valence edge is 0.65 eV below the median of 3 series of measurements (whose values span 0.1 eV), and the barrier for holes is 1.12 eV above the median of 6 series of measurements (whose values span 0.6 eV). In the check's Hf₀.₇Si₀.₃O₂ on Si, the insulator's conduction edge over the channel's valence edge is 0.37 eV below the median of 2 series of measurements (whose values span 0.5 eV), and the barrier for holes is 1.20 eV above the median of 2 series of measurements (whose values span 0.6 eV). In the check's Hf₀.₉Si₀.₁O₂ on Si, the insulator's conduction edge over the channel's valence edge is 0.25 eV below one group's measured value, and the barrier for holes is 0.63 eV above one group's measured value. This design may miss by another amount.", "this_stack": {"electron_barrier_ev": 2.096, "hole_barrier_ev": 3.009, "r2scan_gap_at_one_k_point_ev": 1.12}, "mean_of_all_stacks": {"electron_barrier_ev": 1.6, "hole_barrier_ev": 3.505, "percent_with_a_gap": 100.0}, "partly_crystallised": false, "strongest_bragg_peak_of_the_cations": 0.328, "mean_atom_of_the_channel_faces": {"bonds_to_insulator_anions": 2.0, "bonds_to_insulator_cations": 0.0, "bonds_along_the_face": 0.0, "share_with_under_four_bonds": 0.0}, "largest_force_left_ev_angstrom": 0.359, "quench_ps": 13.8, "structure_from_learned_potential": {"lattice_angstrom": [[10.88, 0.0, 0.0], [0.0, 10.88, 0.0], [0.0, 0.0, 30.379]], "sites_fractional": [["Si", 0.022, 0.0261, 0.4497], ["Si", 0.2321, 0.2354, 0.4478], ["Si", 0.0299, 0.5323, 0.452], ["Si", 0.2476, 0.7342, 0.4499], ["Si", 0.516, 0.0377, 0.4531], ["Si", 0.7362, 0.2342, 0.4443], ["Si", 0.5376, 0.5279, 0.4535], ["Si", 0.7479, 0.7359, 0.4544], ["Si", 0.1237, 0.3803, 0.4053], ["Si", 0.3758, 0.1291, 0.4031], ["Si", 0.1311, 0.8771, 0.4069], ["Si", 0.3865, 0.6245, 0.406], ["Si", 0.6291, 0.3825, 0.4039], ["Si", 0.8792, 0.1246, 0.4024], ["Si", 0.6266, 0.8794, 0.4112], ["Si", 0.8817, 0.6306, 0.4058], ["Si", 0.0017, 0.2542, 0.3587], ["Si", 0.2518, 0.0007, 0.3592], ["Si", 0.0035, 0.7555, 0.3599], ["Si", 0.2556, 0.501, 0.3601], ["Si", 0.5011, 0.2566, 0.3588], ["Si", 0.7497, 0.9964, 0.3603], ["Si", 0.5049, 0.7556, 0.3611], ["Si", 0.7565, 0.5041, 0.3593], ["Si", 0.125, 0.125, 0.3134], ["Si", 0.375, 0.375, 0.3134], ["Si", 0.125, 0.625, 0.3134], ["Si", 0.375, 0.875, 0.3134], ["Si", 0.625, 0.125, 0.3134], ["Si", 0.875, 0.375, 0.3134], ["Si", 0.625, 0.625, 0.3134], ["Si", 0.875, 0.875, 0.3134], ["Si", 0.0, 0.0, 0.2686], ["Si", 0.25, 0.25, 0.2686], ["Si", 0.0, 0.5, 0.2686], ["Si", 0.25, 0.75, 0.2686], ["Si", 0.5, 0.0, 0.2686], ["Si", 0.75, 0.25, 0.2686], ["Si", 0.5, 0.5, 0.2686], ["Si", 0.75, 0.75, 0.2686], ["Si", 0.125, 0.375, 0.2238], ["Si", 0.375, 0.125, 0.2238], ["Si", 0.125, 0.875, 0.2238], ["Si", 0.375, 0.625, 0.2238], ["Si", 0.625, 0.375, 0.2238], ["Si", 0.875, 0.125, 0.2238], ["Si", 0.625, 0.875, 0.2238], ["Si", 0.875, 0.625, 0.2238], ["Si", 0.0, 0.25, 0.1791], ["Si", 0.25, 0.0, 0.1791], ["Si", 0.0, 0.75, 0.1791], ["Si", 0.25, 0.5, 0.1791], ["Si", 0.5, 0.25, 0.1791], ["Si", 0.75, 0.0, 0.1791], ["Si", 0.5, 0.75, 0.1791], ["Si", 0.75, 0.5, 0.1791], ["Si", 0.125, 0.125, 0.1343], ["Si", 0.375, 0.375, 0.1343], ["Si", 0.125, 0.625, 0.1343], ["Si", 0.375, 0.875, 0.1343], ["Si", 0.625, 0.125, 0.1343], ["Si", 0.875, 0.375, 0.1343], ["Si", 0.625, 0.625, 0.1343], ["Si", 0.875, 0.875, 0.1343], ["Si", 0.9998, 0.9995, 0.0894], ["Si", 0.2489, 0.2512, 0.0909], ["Si", 0.9967, 0.5033, 0.0888], ["Si", 0.248, 0.7538, 0.0879], ["Si", 0.4979, 0.0009, 0.0883], ["Si", 0.7475, 0.2518, 0.0871], ["Si", 0.5021, 0.4972, 0.0891], ["Si", 0.753, 0.75, 0.089], ["Si", 0.1264, 0.3785, 0.0472], ["Si", 0.3699, 0.1286, 0.0445], ["Si", 0.1247, 0.8823, 0.0414], ["Si", 0.373, 0.6218, 0.0462], ["Si", 0.6255, 0.3776, 0.0396], ["Si", 0.8718, 0.1201, 0.0443], ["Si", 0.6272, 0.8763, 0.0448], ["Si", 0.8823, 0.6324, 0.0411], ["Si", 0.0089, 0.2431, 0.0056], ["Si", 0.2246, 0.0336, 0.9972], ["Si", 0.9877, 0.7789, 0.9938], ["Si", 0.2624, 0.4851, 0.0001], ["Si", 0.4672, 0.2714, 0.9988], ["Si", 0.7679, 0.9778, 0.9969], ["Si", 0.5124, 0.7336, 0.0045], ["Si", 0.7339, 0.5324, 0.9972], ["O", 0.4457, 0.0512, 0.7663], ["O", 0.5261, 0.4676, 0.6345], ["O", 0.7983, 0.2859, 0.488], ["O", 0.5983, 0.3003, 0.5701], ["Hf", 0.9443, 0.8385, 0.545], ["O", 0.2811, 0.2489, 0.7752], ["O", 0.7539, 0.569, 0.68], ["O", 0.7123, 0.1355, 0.6546], ["Hf", 0.3009, 0.0819, 0.8052], ["O", 0.6278, 0.1386, 0.4589], ["O", 0.0539, 0.2832, 0.8955], ["O", 0.9662, 0.6852, 0.5859], ["O", 0.7232, 0.0149, 0.9476], ["O", 0.1455, 0.627, 0.4648], ["Hf", 0.036, 0.8097, 0.8794], ["Y", 0.675, 0.3818, 0.8194], ["Y", 0.1937, 0.4409, 0.5385], ["Y", 0.5367, 0.0637, 0.6998], ["Hf", 0.3104, 0.7953, 0.5593], ["Hf", 0.241, 0.556, 0.889], ["Y", 0.2382, 0.0198, 0.6342], ["O", 0.8976, 0.8559, 0.6995], ["Hf", 0.9372, 0.4228, 0.9135], ["O", 0.9758, 0.9933, 0.5002], ["Y", 0.6312, 0.157, 0.9057], ["O", 0.0437, 0.2825, 0.553], ["O", 0.221, 0.7403, 0.8804], ["O", 0.9914, 0.5876, 0.6664], ["O", 0.417, 0.4629, 0.7204], ["O", 0.6386, 0.8469, 0.8108], ["O", 0.373, 0.6303, 0.8332], ["O", 0.7734, 0.2844, 0.7685], ["O", 0.24, 0.5955, 0.6747], ["Hf", 0.0403, 0.9008, 0.7422], ["O", 0.7445, 0.0921, 0.8441], ["Y", 0.8534, 0.389, 0.5408], ["O", 0.0444, 0.757, 0.9461], ["O", 0.4711, 0.4068, 0.8098], ["O", 0.1836, 0.5669, 0.7849], ["Hf", 0.5415, 0.6858, 0.8113], ["O", 0.3637, 0.3771, 0.9904], ["O", 0.2229, 0.7998, 0.6312], ["Hf", 0.3241, 0.7684, 0.6957], ["O", 0.0525, 0.5346, 0.8805], ["O", 0.4526, 0.04, 0.5007], ["Hf", 0.0397, 0.2884, 0.6244], ["O", 0.6161, 0.6302, 0.9829], ["O", 0.2649, 0.1226, 0.5677], ["O", 0.6551, 0.5689, 0.8393], ["O", 0.4939, 0.2095, 0.9518], ["O", 0.0352, 0.1035, 0.6066], ["O", 0.9515, 0.4951, 0.7575], ["O", 0.4611, 0.2113, 0.653], ["Y", 0.7331, 0.8375, 0.7385], ["Y", 0.8839, 0.0166, 0.651], ["O", 0.8766, 0.3932, 0.6175], ["Hf", 0.6183, 0.2834, 0.6361], ["O", 0.1138, 0.1448, 0.9802], ["O", 0.8662, 0.7661, 0.8766], ["O", 0.9591, 0.2396, 0.6834], ["Hf", 0.4098, 0.3247, 0.8651], ["Hf", 0.1403, 0.1294, 0.9082], ["O", 0.8257, 0.778, 0.4977], ["O", 0.1297, 0.1301, 0.4689], ["O", 0.2819, 0.164, 0.8682], ["O", 0.8954, 0.9544, 0.7772], ["Hf", 0.5765, 0.0262, 0.8118], ["O", 0.2849, 0.2953, 0.4934], ["O", 0.1439, 0.4442, 0.6118], ["O", 0.6017, 0.3521, 0.8863], ["Hf", 0.5525, 0.8055, 0.6247], ["O", 0.6265, 0.8954, 0.6793], ["Hf", 0.0929, 0.568, 0.7234], ["O", 0.4932, 0.475, 0.5008], ["Hf", 0.3158, 0.4297, 0.7739], ["Hf", 0.1269, 0.6385, 0.6215], ["O", 0.1333, 0.9044, 0.5561], ["Hf", 0.8452, 0.1264, 0.7905], ["Y", 0.5932, 0.5498, 0.9085], ["O", 0.6436, 0.6309, 0.4666], ["O", 0.312, 0.7895, 0.4937], ["Y", 0.8406, 0.388, 0.709], ["O", 0.4046, 0.4758, 0.9054], ["O", 0.4399, 0.7993, 0.9657], ["O", 0.7795, 0.5041, 0.946], ["O", 0.1664, 0.0222, 0.7693], ["O", 0.544, 0.9873, 0.8816], ["O", 0.9324, 0.3206, 0.9699], ["O", 0.2452, 0.4078, 0.8444], ["Hf", 0.2519, 0.7501, 0.8041], ["O", 0.3911, 0.7528, 0.7583], ["O", 0.4653, 0.6797, 0.5758], ["Y", 0.4299, 0.2106, 0.5393], ["O", 0.0481, 0.9926, 0.8854], ["O", 0.1727, 0.4019, 0.7228], ["O", 0.1561, 0.7554, 0.7318], ["O", 0.0068, 0.2179, 0.7884], ["O", 0.9959, 0.4856, 0.5015], ["O", 0.8678, 0.869, 0.9873], ["Y", 0.1262, 0.1953, 0.7257], ["Y", 0.7072, 0.8636, 0.8872], ["O", 0.3643, 0.9457, 0.6848], ["O", 0.2048, 0.533, 0.9543], ["O", 0.2629, 0.0059, 0.9458], ["O", 0.8647, 0.9351, 0.5866], ["O", 0.6843, 0.0452, 0.7562], ["O", 0.5089, 0.183, 0.8381], ["O", 0.8559, 0.3846, 0.858], ["O", 0.7202, 0.5235, 0.5688], ["O", 0.4791, 0.6931, 0.67], ["O", 0.3663, 0.3961, 0.5742], ["Hf", 0.5749, 0.5412, 0.6976], ["O", 0.7126, 0.7391, 0.6112], ["Y", 0.3875, 0.8706, 0.9028], ["Y", 0.3243, 0.3945, 0.6529], ["Hf", 0.8227, 0.5979, 0.6204], ["O", 0.5502, 0.7385, 0.8851], ["O", 0.0819, 0.011, 0.6897], ["O", 0.4224, 0.9125, 0.5942], ["Y", 0.0338, 0.4029, 0.8177], ["Hf", 0.1008, 0.0977, 0.5438], ["O", 0.077, 0.8077, 0.8123], ["Hf", 0.5293, 0.5024, 0.5669], ["O", 0.6459, 0.3643, 0.6972], ["O", 0.2023, 0.2288, 0.6563], ["O", 0.2145, 0.6346, 0.5624], ["O", 0.339, 0.9092, 0.8307], ["O", 0.6235, 0.6479, 0.7517]]}, "structure_after_r2scan": {"lattice_angstrom": [[10.88, 0.0, 0.0], [0.0, 10.88, 0.0], [0.0, 0.0, 30.379]], "sites_fractional": [["Si", 0.0178, 0.0216, 0.4477], ["Si", 0.2273, 0.2302, 0.4465], ["Si", 0.0247, 0.5274, 0.4498], ["Si", 0.2412, 0.73, 0.4481], ["Si", 0.513, 0.0346, 0.4508], ["Si", 0.7338, 0.2301, 0.4431], ["Si", 0.5323, 0.5249, 0.4514], ["Si", 0.743, 0.731, 0.4519], ["Si", 0.1215, 0.3771, 0.4045], ["Si", 0.3728, 0.1269, 0.4021], ["Si", 0.1279, 0.8743, 0.4057], ["Si", 0.3835, 0.6233, 0.405], ["Si", 0.6267, 0.3796, 0.4035], ["Si", 0.8769, 0.1225, 0.4013], ["Si", 0.6239, 0.8768, 0.4105], ["Si", 0.8781, 0.6275, 0.4044], ["Si", 0.0001, 0.2518, 0.3579], ["Si", 0.2497, 0.9987, 0.3583], ["Si", 0.0013, 0.7528, 0.3589], ["Si", 0.2535, 0.4995, 0.3595], ["Si", 0.4994, 0.2545, 0.3583], ["Si", 0.7473, 0.9943, 0.3596], ["Si", 0.5036, 0.7541, 0.3603], ["Si", 0.7536, 0.5013, 0.3585], ["Si", 0.125, 0.125, 0.3134], ["Si", 0.375, 0.375, 0.3134], ["Si", 0.125, 0.625, 0.3134], ["Si", 0.375, 0.875, 0.3134], ["Si", 0.625, 0.125, 0.3134], ["Si", 0.875, 0.375, 0.3134], ["Si", 0.625, 0.625, 0.3134], ["Si", 0.875, 0.875, 0.3134], ["Si", 0.0, 0.0, 0.2686], ["Si", 0.25, 0.25, 0.2686], ["Si", 0.0, 0.5, 0.2686], ["Si", 0.25, 0.75, 0.2686], ["Si", 0.5, 0.0, 0.2686], ["Si", 0.75, 0.25, 0.2686], ["Si", 0.5, 0.5, 0.2686], ["Si", 0.75, 0.75, 0.2686], ["Si", 0.125, 0.375, 0.2238], ["Si", 0.375, 0.125, 0.2238], ["Si", 0.125, 0.875, 0.2238], ["Si", 0.375, 0.625, 0.2238], ["Si", 0.625, 0.375, 0.2238], ["Si", 0.875, 0.125, 0.2238], ["Si", 0.625, 0.875, 0.2238], ["Si", 0.875, 0.625, 0.2238], ["Si", 0.0, 0.25, 0.1791], ["Si", 0.25, 0.0, 0.1791], ["Si", 0.0, 0.75, 0.1791], ["Si", 0.25, 0.5, 0.1791], ["Si", 0.5, 0.25, 0.1791], ["Si", 0.75, 0.0, 0.1791], ["Si", 0.5, 0.75, 0.1791], ["Si", 0.75, 0.5, 0.1791], ["Si", 0.125, 0.125, 0.1343], ["Si", 0.375, 0.375, 0.1343], ["Si", 0.125, 0.625, 0.1343], ["Si", 0.375, 0.875, 0.1343], ["Si", 0.625, 0.125, 0.1343], ["Si", 0.875, 0.375, 0.1343], ["Si", 0.625, 0.625, 0.1343], ["Si", 0.875, 0.875, 0.1343], ["Si", 0.0006, 0.9981, 0.0897], ["Si", 0.251, 0.2487, 0.0906], ["Si", 0.9982, 0.5011, 0.0886], ["Si", 0.2483, 0.7527, 0.0867], ["Si", 0.497, 0.0004, 0.0888], ["Si", 0.7466, 0.2524, 0.0872], ["Si", 0.5001, 0.4993, 0.0873], ["Si", 0.7552, 0.7466, 0.0896], ["Si", 0.1287, 0.3763, 0.0471], ["Si", 0.3682, 0.1232, 0.0432], ["Si", 0.1193, 0.8778, 0.0403], ["Si", 0.3727, 0.6254, 0.0418], ["Si", 0.6211, 0.3735, 0.0381], ["Si", 0.8738, 0.1206, 0.0455], ["Si", 0.6291, 0.875, 0.0476], ["Si", 0.8791, 0.6254, 0.0403], ["Si", 0.0109, 0.241, 0.0061], ["Si", 0.2196, 0.0284, 0.9964], ["Si", 0.9785, 0.7727, 0.9934], ["Si", 0.262, 0.4801, 0.9985], ["Si", 0.4637, 0.2633, 0.9962], ["Si", 0.7676, 0.9778, 0.0006], ["Si", 0.5221, 0.739, 0.0022], ["Si", 0.7303, 0.5256, 0.9956], ["O", 0.4474, 0.0372, 0.7648], ["O", 0.5079, 0.4592, 0.6323], ["O", 0.7947, 0.2783, 0.4875], ["O", 0.584, 0.294, 0.5679], ["Hf", 0.9354, 0.8307, 0.5434], ["O", 0.275, 0.2336, 0.7734], ["O", 0.7339, 0.5861, 0.677], ["O", 0.701, 0.1256, 0.6506], ["Hf", 0.302, 0.068, 0.8042], ["O", 0.6255, 0.1338, 0.4565], ["O", 0.0334, 0.2642, 0.8943], ["O", 0.9538, 0.6776, 0.5849], ["O", 0.7133, 0.0189, 0.9528], ["O", 0.139, 0.6232, 0.4624], ["Hf", 0.0148, 0.7914, 0.8785], ["Y", 0.6685, 0.3654, 0.8163], ["Y", 0.1811, 0.4307, 0.5372], ["Y", 0.5276, 0.0526, 0.6974], ["Hf", 0.2937, 0.7864, 0.5581], ["Hf", 0.2342, 0.5418, 0.8862], ["Y", 0.22, 0.0103, 0.633], ["O", 0.8849, 0.8458, 0.7004], ["Hf", 0.93, 0.4109, 0.912], ["O", 0.969, 0.9863, 0.4977], ["Y", 0.6259, 0.1396, 0.9035], ["O", 0.0315, 0.2753, 0.5518], ["O", 0.2145, 0.7276, 0.8784], ["O", 0.9785, 0.5742, 0.6661], ["O", 0.4067, 0.4478, 0.7195], ["O", 0.6182, 0.8303, 0.7985], ["O", 0.3582, 0.605, 0.8275], ["O", 0.7667, 0.2938, 0.7605], ["O", 0.2301, 0.5862, 0.673], ["Hf", 0.0282, 0.8938, 0.743], ["O", 0.7227, 0.1302, 0.8339], ["Y", 0.8451, 0.3863, 0.5392], ["O", 0.0302, 0.7417, 0.9453], ["O", 0.4612, 0.373, 0.8083], ["O", 0.1686, 0.5536, 0.7844], ["Hf", 0.5289, 0.6718, 0.8105], ["O", 0.3643, 0.3737, 0.9881], ["O", 0.2062, 0.7903, 0.6302], ["Hf", 0.3114, 0.7611, 0.694], ["O", 0.0434, 0.5257, 0.8796], ["O", 0.4482, 0.036, 0.4983], ["Hf", 0.027, 0.2795, 0.624], ["O", 0.6229, 0.6341, 0.979], ["O", 0.2491, 0.1131, 0.566], ["O", 0.6401, 0.5501, 0.8375], ["O", 0.4847, 0.2015, 0.9484], ["O", 0.0207, 0.0961, 0.6059], ["O", 0.9409, 0.4953, 0.7551], ["O", 0.452, 0.2037, 0.652], ["Y", 0.7119, 0.805, 0.7311], ["Y", 0.87, 0.005, 0.6506], ["O", 0.8648, 0.3903, 0.6165], ["Hf", 0.6085, 0.2748, 0.6336], ["O", 0.1113, 0.1397, 0.9796], ["O", 0.8386, 0.7718, 0.879], ["O", 0.9499, 0.2387, 0.6829], ["Hf", 0.3973, 0.3012, 0.8643], ["Hf", 0.1228, 0.1121, 0.9072], ["O", 0.8197, 0.7712, 0.4957], ["O", 0.1239, 0.1254, 0.467], ["O", 0.257, 0.1462, 0.8663], ["O", 0.8983, 0.9628, 0.7788], ["Hf", 0.5826, 0.0089, 0.8091], ["O", 0.2787, 0.2883, 0.4925], ["O", 0.1322, 0.4344, 0.611], ["O", 0.5885, 0.3293, 0.8821], ["Hf", 0.5374, 0.7958, 0.6202], ["O", 0.6149, 0.8843, 0.6746], ["Hf", 0.0869, 0.5599, 0.7224], ["O", 0.4837, 0.4731, 0.4984], ["Hf", 0.3063, 0.4162, 0.7741], ["Hf", 0.1133, 0.6269, 0.6207], ["O", 0.1205, 0.8958, 0.5553], ["Hf", 0.8321, 0.1321, 0.7817], ["Y", 0.5822, 0.524, 0.9052], ["O", 0.6396, 0.6258, 0.4646], ["O", 0.3012, 0.7844, 0.4929], ["Y", 0.8367, 0.3993, 0.7027], ["O", 0.3949, 0.4583, 0.9024], ["O", 0.4847, 0.819, 0.9595], ["O", 0.7698, 0.4893, 0.9443], ["O", 0.1654, 0.0066, 0.7678], ["O", 0.5701, 0.9575, 0.8784], ["O", 0.9347, 0.3204, 0.971], ["O", 0.2333, 0.3902, 0.8433], ["Hf", 0.2387, 0.7366, 0.8026], ["O", 0.3763, 0.7385, 0.7559], ["O", 0.4501, 0.6699, 0.5743], ["Y", 0.4163, 0.198, 0.5392], ["O", 0.0356, 0.9707, 0.8865], ["O", 0.1661, 0.392, 0.7219], ["O", 0.1448, 0.7458, 0.7313], ["O", 0.997, 0.2193, 0.7838], ["O", 0.9885, 0.4808, 0.4994], ["O", 0.8568, 0.8628, 0.9841], ["Y", 0.1191, 0.185, 0.7253], ["Y", 0.6819, 0.8272, 0.913], ["O", 0.351, 0.938, 0.6828], ["O", 0.2023, 0.5245, 0.9524], ["O", 0.2552, 0.9926, 0.9453], ["O", 0.8585, 0.9294, 0.5847], ["O", 0.6828, 0.0359, 0.7505], ["O", 0.4738, 0.1393, 0.8418], ["O", 0.8454, 0.3827, 0.856], ["O", 0.7051, 0.5163, 0.5674], ["O", 0.4673, 0.6872, 0.668], ["O", 0.3527, 0.3864, 0.5721], ["Hf", 0.5575, 0.5311, 0.695], ["O", 0.6993, 0.7393, 0.6033], ["Y", 0.3781, 0.861, 0.8993], ["Y", 0.3121, 0.3832, 0.652], ["Hf", 0.8049, 0.5979, 0.6169], ["O", 0.5273, 0.7154, 0.8817], ["O", 0.0653, 0.0036, 0.6892], ["O", 0.4067, 0.9047, 0.5916], ["Y", 0.0182, 0.4007, 0.8146], ["Hf", 0.0845, 0.091, 0.5427], ["O", 0.061, 0.7885, 0.8121], ["Hf", 0.5142, 0.4916, 0.5647], ["O", 0.6438, 0.3645, 0.6908], ["O", 0.1901, 0.2179, 0.6545], ["O", 0.1991, 0.6249, 0.5612], ["O", 0.3352, 0.8913, 0.829], ["O", 0.608, 0.6204, 0.7512]]}, "definitions": "The barrier for holes is the channel's valence edge less the insulator's, and that for electrons is the insulator's conduction edge less the channel's. By our own rule, the glass's valence edge passes over one filled level for every 20 anions, which in oxides usually puts it 0.2 to 0.7 eV under the highest, and with nitrogen can put it further. Its conduction edge passes over up to as many empty levels that are spread over fewer than ten atoms.", "run_times": ["r²SCAN and HSE06 on the channel's crystal in our DFT code (8 atoms): 26 s on 16 vCPUs (Intel Xeon).", "melt, quench and vibrations of the glass with PET-MAD, 6 runs (98 atoms): 840 to 2,574 s each on 4 vCPUs (AMD EPYC, Intel Xeon).", "r²SCAN relaxation of the glass in our DFT code, 6 runs (98 atoms): 110 to 1,325 s each on 16 vCPUs (AMD EPYC, Intel Xeon).", "levels of the glass in our DFT code, once with HSE06 and twice with dielectric-dependent PBE0, 6 runs (98 atoms): 412 to 1,794 s each on 16 vCPUs (AMD EPYC, Intel Xeon).", "melt and quench of the insulator on the channel with PET-MAD, 10 runs (216 atoms): 438 to 1,717 s each on 16 vCPUs (AMD EPYC, Intel Xeon).", "r²SCAN relaxation of the stack in our DFT code, 10 runs (216 atoms): 121 to 607 s each on 16 vCPUs (AMD EPYC, Intel Xeon)."]}